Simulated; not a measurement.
{"formula": "SrPdSi3", "space_group": "I4mm", "property": "optical response and colour of a metal", "method": {"name": "r²SCAN", "program": "dft", "known_error": "In our tests on 21 metals, its reflectance near 633 nm missed the measured one by 4 percentage points in the median, but by 19 to 28 in copper, TiN and AuAl₂, and in an earlier test by 38 in VN."}, "notes": ["The spectrum is that of independent particles, without local fields or spin–orbit coupling. The free electrons' damping isn't calculated, but taken as 0.1 eV. The transitions between bands are smeared by 0.1 eV, and their lifetimes, which would smooth peaks and dips, are left out.", "A reflectance is a flat surface's at normal incidence, and the colour is that of its mirror reflection in daylight. They and ε are means over polarisations. The film is free-standing and has that mean ε, and the sunlight is AM1.5G. The sphere is far smaller than the wavelength, and a value for a range is a mean over photon energy. The dip is the lowest clear local minimum from 390 to 750 nm, and its place is only rough.", "The lowest plasmon is taken as the first energy at which ε₁ rises through zero with an ε₂ under 2, or under 5 if that zero is sharp. The strongest peak of energy loss can lie far higher. Over 8 eV ε₁ often grazes zero, so the plasmon can be many eV wide, and another zero could have counted. Its energy hasn't been tested against measurement."], "structure": {"cell": {"a": 4.309, "c": 10.02}, "sites": [["Sr", "2a", 0, 0, 0], ["Pd", "2a", 0, 0, 0.3585], ["Si", "2a", 0, 0, 0.6075], ["Si", "4b", 0, 0.5, 0.2437]], "relaxed_in": "r²SCAN", "starting_structure": "a calculated one from the Materials Cloud three-dimensional crystals database, as copied in the data set Massive Atomic Diversity"}, "values": {"unscreened_plasma_energy_of_free_electrons_eV": 5.25, "least_unscreened_plasma_energy_over_polarisations_eV": 3.98, "polarisation_of_plasmon_and_onset": "across c", "lowest_plasmon_eV": 15.6, "interband_onset_eV": null, "reflectance_percent": {"450 nm": 48, "550 nm": 45, "633 nm": 46, "650 nm": 47}, "permittivity_at_633_nm": {"ε1": 0.0, "ε2": 11}, "dip_in_reflectance": {"wavelength_nm": 500, "reflectance_percent": 45}, "interband_ε2": {"0.5 eV": 58, "0.75 eV": 47, "1 eV": 38, "1.25 eV": 25, "1.5 eV": 14, "2 eV": 11, "3 eV": 17, "5 eV": 7.7}, "colour_CIELAB": {"L*": 73, "a*": 2, "b*": -3, "C*": 4}, "sunlight_absorbed_by_an_opaque_piece_percent": 41, "daylight_through_a_10_nm_film_percent": 35, "width_of_hyperbolic_range_eV": 0.0, "absorption_of_a_small_sphere_in_water_um2_per_um3": {"400 to 700 nm": 15, "700 to 1350 nm": 5.9}, "mean_interband_ε2_from_800_to_2500_nm": 36}, "ground_state": {"method": "r²SCAN", "program": "dft", "energy_above_hull_meV_per_atom": 8, "magnetic_order": "none"}, "notes_on_the_results": {"notes": ["The free electrons' plasma energy is 5.25 eV (5.8 across c and 4.0 along c). The plasmon is given for light polarised across c, where the crystal conducts best. That polarisation's ε₁ first rises through zero at 2.49 eV, but with an ε₂ of 14 that is too damped to count as a plasmon. The lowest zero that is sharp, or has little loss, is the plasmon at 15.60 eV.", "Up to 8 eV, the mean ε₂ of the transitions between bands has local peaks of 59 at 0.5 eV and 17 at 3.1 eV. For light polarised across c, the ε₂ of the transitions between bands is already over 1 at 0.3 eV, the lowest energy that is looked at, so no onset is given. A clear window, in which it stays under 1 just above the plasmon, is looked for only where the plasmon lies under 5 eV.", "At 633 nm, by axis, ε is −3.5 + 13i across c and 7.1 + 8.3i along c. Depending on the polarisation, it reflects 53% across c and 33% along c, a contrast of 20 points.", "The absorption of a small sphere of it in water has no strong, clear peak between 0.5 and 5 eV, but rises to 73 μm² per μm³ by 5 eV. The sphere's plasmon needs ε₁ near −3.5 and a small ε₂.", "From 2.81 eV to 3.90 eV, ε₁ is negative for one polarisation and positive for another, and that is the widest of several such stretches. But to count as hyperbolic it has to be larger in size than ε₂ in both, and no such range is 0.05 eV wide. Within that stretch it comes nearest at 3.22 eV, where ε is −5.6 + 17i across c and 5.8 + 18i along c."]}, "run_times": {"this_property": ["r²SCAN single point with independent-particle optics (5 atoms, 600 k-points, 38 empty bands): 2.4 min on 4 vCPUs (AMD EPYC)."]}}